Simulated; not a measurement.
{"formula": "WAl5", "space_group": "P6_322", "property": "Seebeck coefficient against doping and temperature", "of": {"carriers": "holes"}, "method": {"name": "Boltzmann equation at a constant relaxation time, on r²SCAN's bands with spin–orbit coupling", "program": "The DFT code and BoltzTraP2 26.3.1", "known_error": "In our tests on six undoped semimetals at 300 K, it had the wrong sign in four, and missed the measured coefficients by 9 to 177 μV/K. In later tests with the DFT code on ScAs and WSi₂, whose bands overlap by over 1 eV, it had the right signs, and missed their small coefficients by up to 7 μV/K. Our only test on a doped crystal whose bands overlap by over 0.1 eV in r²SCAN was Cu₃SbSe₄, which is really a semiconductor, and there it missed measured coefficients by up to 340 μV/K. Our checks add no k-points between the lines that a note describes, so a value can occasionally be off by several times what they show, above all where many bands cross near an edge, as in a supercell."}, "notes": ["Each mass is that of one parabolic band with as many holes and the same conductivity or Seebeck coefficient. Those are of the holes alone, and count the undoped crystal's own among them. The Seebeck mass is null where no such band was found.", "The values without an axis are for grains of all orientations side by side.", "While one sign of carrier conducts, the coefficient depends on how the relaxation time changes with energy, and not on its length. The second set of values has scattering in proportion to the density of states, which in doped crystals missed measurements by more, nearly always falling short, and sometimes had the wrong sign. Among undoped semimetals it had the measured sign in CoSi, NbP, NbAs, TaAs and ScAs, but on r²SCAN's bands not in Fe₂VAl.", "Doping only moves the Fermi level in the static crystal's bands, which is crude at 10²¹ per cm³. Phonon drag and polarons are left out, and whether the crystal can be so doped or so heated isn't calculated."], "caution": "Some of these results are doubtful; see the notes after them.", "values": {"net_doping_per_cm3": [1e+18, 1e+19, 1e+20, 1e+21], "seebeck_coefficient_microvolt_per_K": {"300 K": [-1, -1, -1, -2], "600 K": [-3, -3, -3, -4], "900 K": [-5, -5, -5, -6]}, "seebeck_coefficient_with_scattering_by_density_of_states_microvolt_per_K": {"300 K": [7, 7, 7, 5], "600 K": [13, 13, 12, 8], "900 K": [16, 16, 15, 8]}, "seebeck_coefficient_by_axis_microvolt_per_K": {"a": {"300 K": [0, 0, 0, 0], "600 K": [0, 0, 0, -1], "900 K": [-1, -1, -1, -3]}, "c": {"300 K": [-6, -6, -6, -6], "600 K": [-11, -11, -11, -11], "900 K": [-16, -16, -16, -17]}}, "conductivity_over_relaxation_time_1e18_per_ohm_m_s": {"300 K": [330, 330, 330, 320], "600 K": [330, 330, 330, 320], "900 K": [330, 330, 330, 320]}, "conductivity_over_relaxation_time_by_axis_1e18_per_ohm_m_s": {"a": {"300 K": [360, 360, 360, 360], "600 K": [360, 360, 360, 360], "900 K": [360, 360, 360, 360]}, "c": {"300 K": [260, 260, 260, 240], "600 K": [260, 260, 260, 240], "900 K": [260, 260, 260, 240]}}, "undoped_seebeck_coefficient_microvolt_per_K": {"300 K": -1, "600 K": -3, "900 K": -5}, "undoped_seebeck_coefficient_with_scattering_by_density_of_states_microvolt_per_K": {"300 K": 7, "600 K": 13, "900 K": 16}, "undoped_seebeck_coefficient_by_axis_microvolt_per_K": {"a": {"300 K": 0, "600 K": 0, "900 K": -1}, "c": {"300 K": -6, "600 K": -11, "900 K": -16}}, "undoped_conductivity_over_relaxation_time_1e18_per_ohm_m_s": {"300 K": 330, "600 K": 330, "900 K": 330}, "undoped_conductivity_over_relaxation_time_by_axis_1e18_per_ohm_m_s": {"a": {"300 K": 360, "600 K": 360, "900 K": 360}, "c": {"300 K": 260, "600 K": 260, "900 K": 260}}, "undoped_carriers_of_each_sign_per_cm3": {"300 K": 2.9e+21, "600 K": 3e+21, "900 K": 3e+21}, "fermi_level_below_the_valence_band_top_eV": {"300 K": [0.63, 0.63, 0.64, 0.74], "600 K": [0.64, 0.64, 0.65, 0.74], "900 K": [0.64, 0.64, 0.65, 0.74]}, "conductivity_mass_in_electron_masses": {"300 K": [0.46, 0.46, 0.46, 0.5], "600 K": [0.46, 0.46, 0.47, 0.51], "900 K": [0.47, 0.47, 0.48, 0.52]}, "seebeck_mass_in_electron_masses": {"300 K": [0.47, 0.47, 0.45, null], "600 K": [0.47, 0.47, 0.45, 0.31], "900 K": [0.46, 0.46, 0.45, 0.3]}, "overlap_of_these_bands_eV": 1.83}, "structure": {"cell": {"a": 4.867, "c": 8.837}, "sites": [["W", "2c", "1/3", "2/3", 0.25], ["Al", "2b", 0, 0, 0.25], ["Al", "2d", "1/3", "2/3", 0.75], ["Al", "6g", 0.6625, 0, 0]], "relaxed_in": "r²SCAN", "starting_structure": "a calculated one from the Materials Project"}, "ground_state": {"method": "r²SCAN", "program": "dft", "energy_above_hull_meV_per_atom": 0, "magnetic_order": "none"}, "notes_on_the_results": {"notes": ["The undoped crystal's own electrons and holes change the coefficient by 10 μV/K or more up to 10²¹ per cm³ at 300 K, up to 10²¹ at 600 K and up to 10²¹ at 900 K, and the second set's often at heavier doping and lower temperature too. Those values, of which some even have their sign reversed, hang on the overlap, and on giving electrons and holes the same relaxation time. HSE06 gives these bands no gap.", "The bands have an overlap of 1.83 eV, against an overlap of 1.85 eV without spin–orbit coupling. A narrow gap or an overlap can change much with the method, and these results with it.", "Within 0.3 eV of their top, the valence bands have maxima at L (3 valleys). Valleys with a barrier of under 15 meV between them count as one. Where two bands cross, the interpolation can make the crossing look like a valley.", "The sums count the calculated bands' states within 1.2 eV of the band edges, with BoltzTraP2's limit on the Fermi function's argument (fd._FD_XMAX) set to 60. For the second set, our script finds the mean squared velocity at each energy in bins of 0.005 meV, on up to eight randomly shifted k-meshes.", "BoltzTraP2 interpolated the bands from 3,583 k-points that symmetry leaves distinct, and misses further points in and around the overlap by about 1 meV. The crystal's lattice planes lie up to 8.8 Å apart, so each k-point near a band edge was put on a line of 20 across the zone, at right angles to those planes. As a check, the sums were repeated with lines of half as many, and with a Fourier series that is smoother from one line to the next, and on a coarser mesh of the interpolated bands, each time with other random shifts. That changes the given tables of Seebeck coefficients and conductivities by 1% or less, with a coefficient's size taken as at least 86 μV/K and at most 500.", "If the real crystal has a gap, even HSE06 may leave it too narrow or closed, since the structure was relaxed without one, which can move the bonds that set it.", "The undoped values hang on the overlap, and the coefficient above all on the assumption that electrons and holes have the same relaxation time. At 300, 600 and 900 K the two sets disagree even in its sign, so the bands alone don't settle it.", "No doping that was calculated gives the coefficient the carriers' own sign, so they have no power factor."]}, "run_times": {"this_property": ["r²SCAN+SOC single point with band energies, 16 runs (12 atoms, 405 k-points): from 15 s (bands at 30 k-points) to 2.0 min (bands at 243 k-points) on 16 vCPUs, summing to 16 min.", "BoltzTraP2, band interpolation and Boltzmann transport, 3 runs (12 atoms, 32 bands): from 4.8 min (3,078 irreducible k-points) to 6.6 min (3,583 irreducible k-points) on 16 vCPUs, summing to 17 min.", "BoltzTraP2, band interpolation and Boltzmann transport (12 atoms, 32 bands, 3,583 irreducible k-points): 3.4 min on 4 vCPUs (AMD EPYC).", "BoltzTraP2, band interpolation and search for valleys (12 atoms, 32 bands, 678 irreducible k-points): 29 s on 4 vCPUs (Intel Xeon).", "Together these used 9.1 vCPU-hours."]}}